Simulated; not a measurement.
{"formula": "FePdBr4", "space_group": "I-4", "property": "magnetic ground state among collinear orders", "method": {"name": "r²SCAN+U+rVV10 (U = 2.5 eV on Fe)", "program": "dft", "known_error": "On oxides and halides with a U in our tests, it told rightly whether a magnet has a net moment or is an antiferromagnet in 158 of 184, missed measured ordered moments by 0.3 μB on average, and gave an order to 10 of 11 that really have none. Its competing phases and elements may have used any of our builds. Put on one zero, their energies agreed within 0.13 meV per atom in nine of ten, but about one magnetic run in fifty ended in another state."}, "notes": ["The moments are spins alone, and a site's is that within a sphere whose radius is about 0.4 of its atom's shortest bond.", "In our tests on five chlorides and bromides, the gap in r²SCAN with a U was up to 1.5 eV too narrow."], "caution": "Some of these results are doubtful; see the notes after them.", "values": {"magnetic_order": "antiferromagnetic", "kind_of_order_is_decided_in_this_method": true, "net_moment_μB_per_formula_unit": 0.0, "site_moments_μB": {"Fe": [3.56, -3.56]}, "list_of_orders": [{"order": "the ground state's order (spins opposed in all of the Fe–Fe pairs at 6.03 Å, none at 6.85 Å and none at 7.01 Å)", "energy_meV_per_magnetic_atom": -11.2}, {"order": "spins opposed in half of the Fe–Fe pairs at 6.03 Å, all at 6.85 Å and none at 7.01 Å", "energy_meV_per_magnetic_atom": -5.8}, {"order": "spins opposed in half of the Fe–Fe pairs at 6.03 Å, all at 6.85 Å and half at 7.01 Å", "energy_meV_per_magnetic_atom": -5.7}, {"order": "spins opposed in half of the Fe–Fe pairs at 6.03 Å, all at 6.85 Å and all at 7.01 Å", "energy_meV_per_magnetic_atom": -5.7}, {"order": "parallel spins", "energy_meV_per_magnetic_atom": 0}]}, "structure": {"cell": {"a": 7.014, "c": 6.852}, "sites": [["Fe", "2a", 0, 0, 0], ["Pd", "2c", 0, 0.5, 0.25], ["Br", "8g", 0.1743, 0.1962, 0.2428]], "relaxed_in": "r²SCAN+U+rVV10 (U = 2.5 eV on Fe)", "starting_structure": "a calculated one from the Alexandria database"}, "ground_state": {"method": "r²SCAN+U+rVV10", "program": "dft", "energy_above_hull_meV_per_atom": 92}, "notes_on_the_results": {"notes": ["By their coarse meshes of k-points, the list's energies can be several meV off.", "Spins are opposed in all of the Fe–Fe pairs at 6.03 Å and in none at 6.85 Å. The spins form alternating (100) layers, 3.5 Å apart. With its spins parallel, the net moment is 4.00 μB per formula unit, which counts the spin outside the spheres too.", "This is the lowest state found from seven collinear starts. The list's distances and energies, per Fe, are from rougher runs with fewer k-points, on the structure relaxed from parallel spins. With the full k-points, and relaxed only where that promised a gain, this state lies 11.2 meV per Fe below parallel spins. Relaxing this order promised next to no gain, so its structure is the one to which the parallel start relaxed. The list leaves out further states, from −5.5 up.", "The electrons with a U may settle in several states, and this is the lowest that a search found in this cell."]}}